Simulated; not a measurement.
{"formula": "ZrFe10B3", "space_group": "Fm-3m", "property": "magnetic ground state among collinear orders", "method": {"name": "r²SCAN", "program": "dft", "known_error": "On metals of V to Ni other than oxides and halides in our tests, it told rightly whether a magnet has a net moment or is an antiferromagnet in 82 of 96, made strong magnets' net moments 14% too large on average, and gave moments to 13 of 22 that have no magnetic order."}, "notes": ["The moments are spins alone, and a site's is that within a sphere whose radius is about 0.4 of its atom's shortest bond.", "A label such as Fe1 counts that element's sites, in the structure's order.", "Moments that are too large can reverse the polarisation's sign, as they do in iron.", "r²SCAN puts the magnetic metals Cr, Fe and Co too low in energy beside many of their compounds, so one that has been made can seem unstable, most of all where that element is among its competing phases.", "In our tests r²SCAN made most magnetic metals' net moments too large, a few by over half. A weak moment can be several times too large, and even a large one may not be real."], "caution": "Some of these results are doubtful; see the notes after them.", "values": {"magnetic_order": "ferromagnetic", "kind_of_order_is_decided_in_this_method": true, "net_moment_μB_per_formula_unit": 23.22, "magnetisation_T": 1.72, "site_moments_μB": {"Zr": -0.49, "Fe1": 2.22, "Fe2": 2.7, "B": -0.22}, "spin_polarisation_at_fermi_level_percent": -41, "list_of_orders": [{"order": "parallel spins", "energy_meV_per_magnetic_atom": 0}, {"order": "spins opposed in half of the Fe1–Fe1 pairs at 2.43 Å, none of the Fe2–Fe2 pairs at 2.46 Å and 1/4 of the Fe1–Fe2 pairs at 2.72 Å", "energy_meV_per_magnetic_atom": 207}, {"order": "spins opposed in none of the Fe1–Fe1 pairs at 2.43 Å, 2/3 of the Fe2–Fe2 pairs at 2.46 Å and 1/3 of the Fe1–Fe2 pairs at 2.72 Å", "energy_meV_per_magnetic_atom": 239}, {"order": "spins opposed in all of the Fe1–Fe1 pairs at 2.43 Å, none of the Fe2–Fe2 pairs at 2.46 Å and half of the Fe1–Fe2 pairs at 2.72 Å", "energy_meV_per_magnetic_atom": 286}]}, "structure": {"cell": {"a": 10.8}, "sites": [["Zr", "8c", 0.25, 0.25, 0.25], ["Fe", "32f", 0.3875, 0.3875, 0.3875], ["Fe", "48h", 0, 0.1696, 0.1696], ["B", "24e", 0.2714, 0, 0]], "relaxed_in": "r²SCAN", "starting_structure": "a calculated one from the Alexandria database"}, "ground_state": {"method": "r²SCAN", "program": "dft", "energy_above_hull_meV_per_atom": 154}, "notes_on_the_results": {"notes": ["By their coarse meshes of k-points, the list's energies can be several meV off.", "The polarisation is averaged over about 0.1 eV, and is negative since it favours the minority spin.", "This is the lowest state found from 16 collinear starts. The list's distances and energies, per Fe, are from rougher runs with fewer k-points, on the structure relaxed from parallel spins. With the two compared states relaxed and with the full k-points, the best other state lies 189 meV per Fe higher. The list leaves out further states, from +255 up."]}}